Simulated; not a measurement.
{"formula": "C8H7CoNO5", "space_group": "P-1", "property": "refractive index and optical absorption", "method": {"name": "r²SCAN+rVV10 by independent particles, moved to HSE06's gap, without excitons, local fields, phonons or spin–orbit coupling", "program": "dft", "known_error": "We have no test on magnets, and in our tests on 54 other crystals with direct gaps over 1.2 eV, it missed the refractive index measured below the gap by 3% on average."}, "notes": ["In a magnet one shift for all transitions is crude, and those within an ion's own shell, which colour many such crystals, are missing. Local fields would lower the index and the absorption most for light polarised perpendicular to its layers. In our tests on four layered semiconductors, that index less the one within the layers was 0.2 to 0.6 too high, so a large birefringence may be half the real one, and a small one many times too small or of the wrong sign.", "The onsets share the error of HSE06's gap. In our tests on 44 magnetic insulators of 3d metals, HSE06 missed the measured gap, mostly an edge of absorption, by 0.7 eV on average, and was usually too wide.", "Coordinates of k are in the reciprocal axes of the conventional cell.", "The remaining notes are on the crystal's structure and ground state.", "Without a U, the gap in r²SCAN+rVV10 of a compound with moments on an open d shell can be several times too narrow.", "r²SCAN+rVV10 can choose the wrong magnetic order, or give one to a crystal that really has none."], "caution": "Some of these results are doubtful; see the notes after them.", "values": {"refractive_index_at_long_wavelengths": 1.78, "electronic_permittivity": 3.17, "refractive_index_at_589_nm": 1.83, "refractive_index_at_589_nm_by_polarisation": {"at 27° from b": 1.56, "at 34° from a": 1.93, "at 35° from c": 1.96}, "birefringence_at_long_wavelengths": 0.363, "birefringence_at_589_nm": 0.405, "abbe_number": 24, "onset_of_direct_absorption_at_1_per_μm_eV": 3.6, "onset_above_band_gap_eV": 0.03, "onset_of_direct_absorption_at_10_per_μm_eV": 4.21, "direct_absorption_at_589_nm_per_μm": 0, "efficiency_of_an_ideal_solar_cell_0.5_μm_thick_by_direct_absorption_percent": 0.4}, "structure": {"cell": {"a": 6.412, "b": 6.974, "c": 9.641, "alpha": 107.5, "beta": 94.97, "gamma": 98.2}, "sites": [["N", "2i", 0.1369, 0.2596, 0.2061], ["H", "2i", 0.0342, 0.2132, 0.11], ["H", "2i", 0.0807, 0.37, 0.2808], ["H", "2i", 0.0839, 0.4875, 0.8789], ["H", "2i", 0.1853, 0.8587, 0.5559], ["H", "2i", 0.3366, 0.9765, 0.705], ["H", "2i", 0.3087, 0.1198, 0.9626], ["H", "2i", 0.4233, 0.5585, 0.3951], ["Co", "2i", 0.1072, 0.0125, 0.2982], ["C", "2i", 0.1679, 0.2884, 0.6094], ["C", "2i", 0.2433, 0.5403, 0.8616], ["C", "2i", 0.2871, 0.8117, 0.1014], ["C", "2i", 0.3151, 0.4483, 0.73], ["C", "2i", 0.3428, 0.3328, 0.1813], ["C", "2i", 0.3773, 0.6984, 0.9712], ["C", "2i", 0.4141, 0.2412, 0.0485], ["C", "2i", 0.478, 0.4874, 0.2918], ["O", "2i", 0.0233, 0.762, 0.3691], ["O", "2i", 0.0889, 0.8181, 0.0848], ["O", "2i", 0.1938, 0.8973, 0.6626], ["O", "2i", 0.24, 0.2141, 0.4913], ["O", "2i", 0.3967, 0.9081, 0.2245]], "relaxed_in": "r²SCAN+rVV10", "starting_structure": "a measured one from the Crystallography Open Database"}, "ground_state": {"method": "r²SCAN+rVV10", "program": "dft", "energy_above_hull_meV_per_atom": 143, "magnetic_order": "antiferromagnetic"}, "notes_on_the_results": {"notes": ["Every transition is moved up by 1.74 eV, which makes the least direct gap 3.59 eV, as in HSE06. That is also its band gap, to within 0.02 eV.", "The transition across r²SCAN+rVV10's least direct gap, at the zone-boundary point k = (0, 0.5, −0.5), is forbidden or nearly so: its Kane energy 2|p|²/m is under 0.01 eV. The first transition at that point whose mean Kane energy is 1 eV or more lies 2.61 eV higher.", "Some polarisation reaches 1 per μm at 3.59 eV, but from 3.75 to 3.93 eV none does, and only at 4.05 eV do they all. The first polarisation lies nearly perpendicular to the ab plane and the last at 47° from a, 64° apart. In between, the strongest absorption falls back to 0.00 per μm, at 3.82 eV.", "Up to 11 eV, the mean ε₂, smoothed, has peaks of 1.3 at 4.6 eV, 3.9 at 6.1 eV, 3.3 at 6.8 eV and 2.0 at 7.7 eV.", "A weaker band lies below the main absorption, and the onset at 1 per μm may be either's."]}, "run_times": {"this_property": ["HSE06 single point with band energies (44 atoms, 18 k-points, bands at 7 k-points, spin-polarised): 3.2 min on 16 vCPUs (AMD EPYC).", "r²SCAN+rVV10 single point with independent-particle optics, 2 runs (44 atoms, 120 k-points, spin-polarised): 5.0 min (1 k-point for the optics, 67 empty bands) and 47 min (112 empty bands) on 16 vCPUs (AMD EPYC).", "Together these used 15 vCPU-hours."]}}